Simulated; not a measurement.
{"formula": "MgCd3(SeO3)4", "space_group": "P-1", "property": "relaxed structure and formation energy", "method": {"name": "r²SCAN", "program": "dft", "known_error": "On oxides and halides in our tests, it missed measured formation enthalpies by 0.07 eV per atom and volumes by 1% on average. Its competing phases and elements may have used any of our builds. Put on one zero, their energies agreed within 0.13 meV per atom in nine of ten, but about one magnetic run in fifty ended in another state."}, "notes": ["A learned potential took the relaxation's first steps, and DFT finished it. No distortion of lower symmetry was looked for, except any that an order of spins or orbitals brings, so the crystal may be unstable against one.", "The hull is built from a list of measured and predicted phases of these elements, in the same method. Most of those were relaxed by a learned potential and then loosely by DFT, which in a few left the potential's cell as it was.", "A label such as Mg1 counts that element's sites, in the structure's order.", "The formation energy is relative to hcp Mg, hcp Cd, trigonal Se and O₂ molecules.", "Our list of phases has no other structure of this formula, so none was compared.", "The gap in r²SCAN is typically 20 to 30% too narrow, by our tests."], "values": {"formation_energy_eV_per_atom": -1.297, "energy_above_hull_meV_per_atom": 0, "cohesive_energy_eV_per_atom": 3.75, "band_gap_eV": 4.32, "gap_is_direct": false, "least_direct_gap_eV": 4.4, "density_g_per_cm3": 4.9, "volume_Å3_per_atom": 14.73, "magnetic_order": "none", "dimensions_of_bonding": 3, "is_polar": false, "nearest_neighbours_Å": {"Se–O": 1.67, "Mg–O": 2.06, "Cd–O": 2.22}, "neighbours": {"Mg1 and Mg2": "6 O at 2.06 to 2.13 Å [MgO₆ octahedron, angles 82 to 98°]", "Cd1": "6 O at 2.22 to 2.39 Å", "Cd2": "7 O at 2.25 to 2.44 Å", "Cd3": "7 O at 2.33 to 2.49 Å", "Se1, Se2, Se3 and Se4": "3 O at 1.67 to 1.75 Å [SeO₃ trigonal pyramid]", "O1, O2, O6, O7 and O8": "1 Se at 1.69 to 1.71 Å, 1 Mg at 2.06 to 2.13 Å and 1 Cd at 2.31 to 2.44 Å", "O3": "1 Se at 1.74 Å, 1 Mg at 2.09 Å and 2 Cd at 2.30 and 2.49 Å", "O4, O5 and O11": "1 Se at 1.70 to 1.72 Å and 2 Cd at 2.25 to 2.39 Å", "O9 and O12": "1 Se at 1.71 to 1.75 Å and 3 Cd at 2.22 to 2.48 Å", "O10": "1 Se at 1.67 Å and 1 Cd at 2.41 Å (Se–O–Cd 101°)"}, "shortest_distances_of_other_pairs_Å": {"Mg–Cd": 3.29, "Cd–Cd": 3.53}, "lowest_mixture_of_other_formulas": [{"formula": "CdSeO3", "space_group": "Pnma", "share_of_atoms": 0.75, "formation_energy_eV_per_atom": -1.119, "structure_is_from": "the Materials Project"}, {"formula": "MgSeO3", "space_group": "C2/c", "share_of_atoms": 0.25, "formation_energy_eV_per_atom": -1.79, "structure_is_by_analogy": true}], "energy_above_that_mixture_meV_per_atom": -9}, "measured": ["Measured at 298 K: a = 8.292 Å, b = 8.421 Å, c = 9.514 Å, α = 86.02°, β = 64.76° and γ = 78.50° (Jia et al., CrystEngComm, 2017; COD 7229266). The relaxed volume is 0.1% larger. In the measured cell, the relaxed fractional coordinates put every atom within 0.06 Å of its measured place.", "Measured: volume 14.72 Å³/atom (298 K, diffraction)."], "structure": {"cell": {"a": 8.289, "b": 8.422, "c": 9.516, "alpha": 86.2, "beta": 64.74, "gamma": 78.7}, "sites": [["Mg", "1a", 0, 0, 0], ["Mg", "1g", 0, 0.5, 0.5], ["Cd", "2i", 0.1689, 0.0321, 0.315], ["Cd", "2i", 0.2582, 0.5933, 0.1431], ["Cd", "2i", 0.3641, 0.2128, 0.9058], ["Se", "2i", 0.0172, 0.668, 0.809], ["Se", "2i", 0.2039, 0.1769, 0.6259], ["Se", "2i", 0.3701, 0.6508, 0.4101], ["Se", "2i", 0.4312, 0.7852, 0.8367], ["O", "2i", 0.0345, 0.3412, 0.6648], ["O", "2i", 0.0421, 0.3139, 0.3438], ["O", "2i", 0.0882, 0.1361, 0.1194], ["O", "2i", 0.1205, 0.0344, 0.5684], ["O", "2i", 0.1412, 0.426, 0.0528], ["O", "2i", 0.1794, 0.1135, 0.8053], ["O", "2i", 0.2159, 0.8199, 0.9809], ["O", "2i", 0.2767, 0.4998, 0.3819], ["O", "2i", 0.3277, 0.7812, 0.2732], ["O", "2i", 0.4066, 0.404, 0.6991], ["O", "2i", 0.4777, 0.052, 0.1562], ["O", "2i", 0.4788, 0.3471, 0.0594]], "relaxed_in": "r²SCAN", "before_relaxation": {"source": "a measured one from the Crystallography Open Database", "space_group": "P-1", "cell": {"a": 8.292, "b": 8.421, "c": 9.514, "alpha": 86.02, "beta": 64.76, "gamma": 78.5}, "sites": [["Mg", "1a", 0, 0, 0], ["Mg", "1g", 0, 0.5, 0.5], ["Cd", "2i", 0.1665, 0.0311, 0.3154], ["Cd", "2i", 0.2566, 0.5955, 0.1425], ["Cd", "2i", 0.3659, 0.21, 0.9084], ["Se", "2i", 0.0174, 0.6669, 0.8092], ["Se", "2i", 0.2067, 0.1754, 0.6236], ["Se", "2i", 0.3701, 0.652, 0.4098], ["Se", "2i", 0.4335, 0.7834, 0.8347], ["O", "2i", 0.0347, 0.3389, 0.6662], ["O", "2i", 0.0433, 0.3115, 0.3433], ["O", "2i", 0.0893, 0.1357, 0.1186], ["O", "2i", 0.1205, 0.0349, 0.5671], ["O", "2i", 0.1423, 0.4267, 0.0527], ["O", "2i", 0.1857, 0.1101, 0.8017], ["O", "2i", 0.2178, 0.8194, 0.9803], ["O", "2i", 0.2774, 0.5006, 0.3811], ["O", "2i", 0.328, 0.7822, 0.2739], ["O", "2i", 0.4073, 0.4029, 0.697], ["O", "2i", 0.4739, 0.0563, 0.1552], ["O", "2i", 0.4771, 0.351, 0.0624]]}}, "notes_on_the_results": {"notes": ["Through its 6 O, Mg1 shares edges with 2 Cd, and corners with 4 Cd and 6 Se. Through its 6 O, Mg2 shares edges with 2 Cd, and corners with 2 Cd and 6 Se. Through its 6 O, Cd1 shares edges with 2 Cd and 1 Se, and corners with 2 Mg, 2 Cd (Cd–O–Cd 107 to 119°) and 4 Se. Through its 7 O, Cd2 shares edges with 1 Mg, 3 Cd and 2 Se, and corners with 1 Mg, 1 Cd and 3 Se. Through its 7 O, Cd3 shares edges with 1 Mg, 3 Cd and 2 Se, and corners with 1 Cd and 3 Se. Through its 3 O, each Se shares edges with 0 to 2 Cd, and corners with 1 to 2 Mg and 1 to 4 Cd.", "The relaxed crystal is itself among the listed phases, and the Materials Project or the COD lists a sample in its space group.", "No moments survive from a start with parallel spins.", "The band gap is indirect, from the zone-boundary point k = (0.5, 0.5, 0.5) to a point near k = (0.13, −0.2, 0.08). The least direct gap lies at a point near k = (0.2, −0.33, 0.12). Here k is in the reciprocal axes of the conventional cell."]}, "run_times": {"relaxation_and_ground_state": ["The learned potential PET-MAD, first guess at the structure, which DFT may not use (40 atoms): 27 s on 4 vCPUs (AMD EPYC).", "r²SCAN single point, 2 runs (40 atoms): 23 s (3×3×3 k-mesh, spin-polarised) and 33 s (80 k-points) on 16 vCPUs (AMD EPYC).", "r²SCAN relaxation (40 atoms, 3×3×3 k-mesh, 5 steps): 27 s on 16 vCPUs (AMD EPYC).", "r²SCAN single point with band energies, 2 runs (40 atoms, 3×3×3 k-mesh): 39 s (bands at 61 k-points) and 40 s (bands at 96 k-points) on 16 vCPUs (AMD EPYC).", "Together these used 45 vCPU-minutes."]}}